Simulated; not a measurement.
{"formula": "Mg14GaSi", "space_group": "Amm2", "property": "orbital make-up of the electronic states", "method": {"name": "r²SCAN, with Löwdin's projections of the states", "program": "our DFT code", "known_error": "In our tests on 61 crystals, our DFT code and VASP agreed within 0.05 eV on a centre and 1 point on a share nine times in ten, but another choice of orbitals often changes a share by 10 to 60% of itself, and typically moves a centre by 0.1 eV, or by 0.3 for an early metal's d and 0.7 for a metal's p."}, "notes": ["Our DFT code projects the states on free atoms' orbitals, made orthogonal by Löwdin's method, and our own script averages over energy, so counts and shares are approximate.", "A shell's centre is the mean energy of the middle 80% of its filled states, over all its element's atoms, and its marks are the means around their 10% and 90% points. Its count includes its share of the bonds, so a formally empty shell has one too.", "Energies are from the Fermi level, and states are counted down to −17 eV. A shell may have gaps between its marks, so its centre is a mean and needn't be a level. Weight in a distant band can pull a mark far out, and the centre too.", "Densities of states are of both spins, and are converged to about 5%, except beside narrow peaks and in dips. Those at the Fermi level are averaged over about 0.1 eV, so beside a steep edge they take in its tail."], "caution": "Some of these results are doubtful; see the notes after them.", "structure": {"cell": {"a": 10.016, "b": 6.345, "c": 10.749}, "sites": [["Mg", "2a", 0, 0, 0], ["Mg", "2a", 0, 0, 0.4996], ["Mg", "4c", 0.2507, 0, 0.6701], ["Mg", "4c", 0.2531, 0, 0.1697], ["Mg", "4d", 0, 0.2492, 0.2534], ["Mg", "4e", 0.5, 0.2494, 0.7426], ["Mg", "8f", 0.2674, 0.2485, 0.9234], ["Ga", "2b", 0.5, 0, 0.5036], ["Si", "2b", 0.5, 0, 0.0074]], "relaxed_in": "r²SCAN", "starting_structure": "a calculated one from the Alexandria database"}, "values": {"filled_shells": {"Ga 4s": {"electrons_per_atom": 1.7, "centre_eV": -5.92, "lower_mark_eV": -8.6, "upper_mark_eV": -1.7}, "Ga 4p": {"electrons_per_atom": 3.2, "centre_eV": -2.87, "lower_mark_eV": -6.1, "upper_mark_eV": -0.8}, "Si 3p": {"electrons_per_atom": 3.8, "centre_eV": -2.84, "lower_mark_eV": -5.6, "upper_mark_eV": -0.7}}, "states_at_the_fermi_level_per_eV_per_atom": 0.37, "mean_states_per_eV_per_atom_in_ranges_from_the_fermi_level": {"−1.5 to 0 eV": 0.35, "−0.3 to 0 eV": 0.35, "0 to 0.3 eV": 0.37, "0 to 1.5 eV": 0.42}, "shares_at_the_fermi_level_percent": {"Si 3p": 8, "Ga 4p": 6, "Ga 4s": 1, "the rest": 85}, "states_at_the_fermi_level_per_eV_per_atom_of_its_element": {"Ga 4s": 0.068, "Ga 4p": 0.37, "Si 3p": 0.44}}, "ground_state": {"method": "r²SCAN", "program": "our DFT code", "energy_above_hull_meV_per_atom": 90, "magnetic_order": "none"}, "notes_on_the_results": {"notes": ["Within 1.5 eV of the Fermi level the density of states, per eV and atom and averaged over about 0.1 eV, is highest (0.49) at +0.70 eV. Within 1.5 eV of the Fermi level it is lowest (0.32) at −0.70 eV.", "The rest of the states lies in shells that aren't named, such as most elements' outer s, or in no orbital, as between the atoms. At the Fermi level it is so large that the named shells are a poor description. Most metals' empty p shells aren't projected on, so their neighbours' counts and shares take in part of that weight.", "The remaining notes are on the crystal's structure and ground state.", "Another structure of this formula, one from the Materials Project in space group P-6m2, lies 7 meV per atom below the crystal."]}, "run_times": {"this_property": ["Our DFT code, r²SCAN single point with density of states (16 atoms, 196 k-points, 1,008-point k-mesh for the density of states): 56 s on 16 vCPUs (AMD EPYC)."]}}